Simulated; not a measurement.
{"formula": "BaO2", "space_group": "I4/mmm", "property": "Raman spectrum", "method": {"name": "harmonic modes at Γ, from force constants, Born charges and Raman tensors by perturbation theory in r²SCAN, with Placzek's formula for a powder's areas at 532 nm and 300 K, off resonance", "program": "The DFT code, with our own scripts for the modes, their symmetries and their areas", "known_error": "In our tests on 40 insulators, half of 110 measured Raman lines were met within 1.4%, and nine in ten within 7%; the line of largest area was the one that is measured strongest in 8 of 10 crystals (whose spectra we took from memory), and no efficiency was set against a measured one."}, "notes": ["Strongest means of largest area. Widths aren't calculated, and a narrow line may stand taller.", "The remaining notes are on the crystal's structure and ground state.", "The gap in r²SCAN is typically 20 to 30% too narrow, by our tests."], "caution": "Some of these results are doubtful; see the notes after them.", "values": {"lines_allowed_by_symmetry": 2, "strongest_line_cm-1": 908, "strongest_line_percent_of_area": 97, "strongest_line_efficiency_1e-9_per_cm_per_sr": 150, "total_efficiency_1e-9_per_cm_per_sr": 150, "lines": [{"frequency_cm-1": 187, "symmetry": "Eg", "area_percent_of_strongest": 3, "kinetic_energy_and_motion": "O 100%; turns O₂ groups"}, {"frequency_cm-1": 908, "symmetry": "A1g", "area_percent_of_strongest": 100, "kinetic_energy_and_motion": "O 100%; stretches O–O"}], "optical_modes_by_where_symmetry_allows_them": {"Raman": "A1g + Eg", "infrared": "A2u + Eu"}, "mean_electronic_permittivity": 3.36}, "structure": {"cell": {"a": 3.81, "c": 6.858}, "sites": [["Ba", "2a", 0, 0, 0], ["O", "4e", 0, 0, 0.3921]], "relaxed_in": "r²SCAN", "starting_structure": "a measured one from the Crystallography Open Database"}, "measured": ["The measured highest Raman-active phonon that isn't an LO mode is 843 cm⁻¹, by Raman scattering (de Waal et al., Journal of Raman Spectroscopy, 1998).", "A measured frequency includes anharmonicity, which a harmonic one leaves out, and a mode that the measurement doesn't see can lie higher."], "ground_state": {"method": "r²SCAN", "program": "dft", "energy_above_hull_meV_per_atom": 0, "magnetic_order": "none"}, "notes_on_the_results": {"notes": ["With a least direct gap of only 2.69 eV in r²SCAN, the Raman strengths are rough, and in our test a gap of 1.2 eV gave ZnO the wrong strongest line. They grow fast as a gap narrows, so any error in the gap shows in them, and a laser of 2.33 eV that is near the real gap, or above it, gives other strengths, by resonance.", "A separate calculation of its harmonic spectrum, by frozen waves, found no imaginary mode at its own wavevectors.", "The remaining notes are on the crystal's structure and ground state.", "Learned potentials relaxed some other structures of this formula and put them higher, and DFT didn't calculate them, so one may still be lower."]}, "run_times": {"this_property": ["r²SCAN DFPT Γ-point phonons, permittivity and Born charges with their ground state (3 atoms, 7×7×7 k-mesh): 42 s on 4 vCPUs (Intel Xeon).", "r²SCAN DFPT Raman tensors and χ⁽²⁾ with their ground state (3 atoms, 6×6×6 k-mesh): 65 s on 16 vCPUs (AMD EPYC).", "Together these used 20 vCPU-minutes."]}}